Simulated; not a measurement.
{"formula": "EuPb3", "space_group": "Pm-3m", "property": "relaxed structure and formation energy", "method": {"name": "r²SCAN", "program": "our DFT code", "known_error": "On alloys and other crystals with few anions or none in our tests, it missed measured formation enthalpies by 0.05 eV per atom and volumes by 1.5% on average. Its competing phases and elements may have used one too. Put on one zero, their energies agreed within 0.13 meV per atom in nine of ten, but about one magnetic run in fifty ended in another state."}, "notes": ["A learned potential took the relaxation's first steps, and DFT finished it. No distortion of lower symmetry was looked for, except any that an order of spins or orbitals brings, so the crystal may be unstable against one.", "The hull is built from a list of measured and predicted phases of these elements, in the same method. Most of those were relaxed by a learned potential and then loosely by DFT, which in a few left the potential's cell as it was.", "Without spin–orbit coupling, which lowers free atoms of Tl, Pb, Bi and Po, the cohesive energy is too high.", "The states at the Fermi level are averaged over about 0.1 eV.", "The formation energy is relative to distorted bcc Eu (antiferromagnetic in r²SCAN) and fcc Pb.", "r²SCAN puts Eu's filled 4f levels too high, which narrows the gap of a compound of divalent Eu or closes it, and its volume can be 5% too small.", "r²SCAN can choose the wrong magnetic order in a metal."], "caution": "Some of these results are doubtful; see the notes after them.", "values": {"formation_energy_eV_per_atom": -0.49, "energy_above_hull_meV_per_atom": 0, "cohesive_energy_eV_per_atom": 3.15, "band_gap_eV": 0.0, "states_at_fermi_level_per_eV_per_atom": 0.27, "unenhanced_sommerfeld_coefficient_mJ_per_K2_per_mol_of_atoms": 0.63, "density_g_per_cm3": 10.71, "volume_Å3_per_atom": 29.99, "magnetic_order": "antiferromagnetic", "kind_of_order_is_decided_in_this_method": true, "net_moment_μB_per_formula_unit": 0.0, "formation_energy_with_spin_orbit_eV_per_atom": -0.511, "band_gap_with_spin_orbit_eV": 0.0, "states_at_fermi_level_with_spin_orbit_per_eV_per_atom": null, "dimensions_of_bonding": 3, "is_polar": false, "nearest_neighbours_Å": {"Eu–Pb": 3.49}, "neighbours": {"Eu": "12 Pb at 3.49 Å [cuboctahedron]", "Pb": "4 Eu at 3.49 Å and 8 Pb at 3.49 Å [cuboctahedron]"}, "lowest_mixture_of_other_formulas": [{"formula": "EuPb2", "space_group": "I4_1/amd", "share_of_atoms": 0.75, "formation_energy_eV_per_atom": -0.53, "structure_is_by_analogy": true}, {"formula": "Pb", "share_of_atoms": 0.25}], "energy_above_that_mixture_meV_per_atom": -93}, "measured": ["Measured at an unlisted temperature: a = 4.918 Å (Dopovidi Akademii Nauk Ukrains'koi RSR, page 1070, 1964; COD 1524772). The relaxed volume is 0.9% larger.", "Measured: formation enthalpy -41.94 kcal/mol (AuCu3 type, 298 K, DTA).", "Measured: volume 29.74 Å³/atom (diffraction)."], "structure": {"cell": {"a": 4.932}, "sites": [["Eu", "1a", 0, 0, 0], ["Pb", "3c", 0, 0.5, 0.5]], "relaxed_in": "r²SCAN", "before_relaxation": {"source": "a measured one from the Crystallography Open Database", "space_group": "Pm-3m", "cell": {"a": 4.918}, "sites": [["Eu", "1a", 0, 0, 0], ["Pb", "3c", 0, 0.5, 0.5]]}}, "notes_on_the_results": {"notes": ["The values with spin–orbit coupling rest on a further run, with no atom moved and the spins started along c. All the others leave it out. In our tests on six compounds, our DFT code and VASP differed by 0.01 eV per atom on average in the coupling's effect on the formation energy. Its states at the Fermi level have no value with spin–orbit coupling, since the further runs, on their own k-points, don't agree well enough with the ground state.", "Learned potentials relaxed some other structures of this formula and put them higher, and DFT didn't calculate them, so one may still be lower. The nearest is in space group R-3m, and is estimated to lie about 40 meV per atom higher.", "The relaxed crystal is itself among the listed phases, one from the Materials Project, and the Materials Project or the COD lists a sample in its space group.", "Its electrons could fill whole bands, but these overlap the next by at least 0.88 eV."]}, "run_times": {"relaxation_and_ground_state": ["Our DFT code, r²SCAN single point, 6 runs (spin-polarised): from 4 s (4 atoms, 5×5×5 k-mesh) to 13 s (8 atoms, 250 k-points, light settings) on 4 vCPUs (AMD EPYC), summing to 49 s.", "Our DFT code, r²SCAN single point (8 atoms, 1,024 k-points, spin-polarised): 13 s on 16 vCPUs (AMD EPYC).", "Our DFT code, r²SCAN relaxation (4 atoms, 500 k-points, spin-polarised, 4 steps): 13 s on 4 vCPUs (AMD EPYC).", "Our DFT code, r²SCAN relaxation (4 atoms, 2,048 k-points, spin-polarised, 4 steps): 10 s on 16 vCPUs (AMD EPYC).", "Our DFT code, r²SCAN single point with band energies (8 atoms, 1,024 k-points, bands at 121 k-points, spin-polarised): 18 s on 16 vCPUs (AMD EPYC).", "Our DFT code, r²SCAN single point with density of states (8 atoms, 72 k-points, 576-point k-mesh for the density of states, spin-polarised): 9 s on 16 vCPUs (AMD EPYC).", "Our DFT code, r²SCAN+SOC single point with density of states (8 atoms, 72 k-points, 576-point k-mesh for the density of states): 2.2 min on 16 vCPUs (AMD EPYC).", "Together these used 53 vCPU-minutes."]}}